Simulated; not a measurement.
{"formula": "Ba3Co3(TeO6)(PO4)2", "space_group": "P321", "property": "piezoelectric response", "method": {"name": "r²SCAN+U (U = 2.3 eV on Co), from the Berry phases and stresses of strained cells, the Born charges and the vibrations at Γ, at 0 K, with those charges from Berry phases, and with the electronic permittivity in HSE06, in its magnetic order and averaged over that order's domains", "program": "dft", "known_error": "In our tests of r²SCAN on three crystals like wurtzite, d₃₃ was 2 to 20% from the measured one, and a soft crystal's coefficients, or those whose electrons' and atoms' parts largely cancel, can be much further off; none of those tests was on a magnet."}, "notes": ["Perturbation theory here doesn't take r²SCAN with spin, so the electronic permittivity, on which k² and g rest in part, is HSE06's. In our tests HSE06's electronic permittivity was 5% below the measured one in MnO, and 7 to 25% below PBEsol+U's in four oxides.", "The coefficients are the independent ones of one structural domain, in Voigt's notation, with x along a and y in the plane of a and b. e is for a held strain, and d for a free crystal. Both change sign in the inverted crystal.", "The values leave out spin–orbit coupling.", "The remaining notes are on the crystal's structure and ground state.", "In our tests on oxides, the gap in r²SCAN with a U missed measured ones by 0.5 eV on average, and was about as often too wide as too narrow.", "r²SCAN+U can choose the wrong magnetic order, or give one to a crystal that really has none."], "values": {"largest_longitudinal_e_C_per_m2": 0.43, "largest_longitudinal_d_pC_per_N": 8.9, "largest_shear_d_pC_per_N": 18.0, "size_of_hydrostatic_d_pC_per_N": 0.0, "largest_longitudinal_g_mV_m_per_N": 94.5, "largest_thickness_coupling_k2_percent": 2.0, "largest_shear_thickness_coupling_k2_percent": 8.2, "largest_clamped_film_e31f_C_per_m2": 0.69, "largest_harvesting_figure_GPa": 5.4, "e_C_per_m2": {"e11": -0.43, "e14": 0.08}, "d_pC_per_N": {"d11": -8.9, "d14": 4.7}, "elastic_constants_GPa": {"C11": 109, "C12": 56.3, "C13": 74.8, "C33": 166, "C44": 39.9, "C14": 6.2}}, "structure": {"cell": {"a": 8.497, "c": 5.322}, "sites": [["Ba", "3e", 0.4363, 0, 0], ["Co", "3f", 0.7636, 0, 0.5], ["P", "2d", "1/3", "2/3", 0.5384], ["Te", "1a", 0, 0, 0], ["O", "2d", "1/3", "2/3", 0.2512], ["O", "6g", 0.0938, 0.2146, 0.2088], ["O", "6g", 0.1899, 0.7093, 0.6485]], "relaxed_in": "r²SCAN+U (U = 2.3 eV on Co)", "starting_structure": "a calculated one from the Alexandria database"}, "ground_state": {"method": "r²SCAN+U", "program": "dft", "energy_above_hull_meV_per_atom": 1, "magnetic_order": "antiferromagnetic"}, "notes_on_the_results": {"notes": ["The longitudinal e is largest in size along a, at −0.43 C/m². Of that, +0.10 comes from the electrons with the atoms held, and −0.53 from the atoms' shifts, to which the vibration at 134 cm⁻¹ (33% O, 32% Ba and 25% Te, by kinetic energy) gives −0.36.", "A plate's most nearly longitudinal thickness vibration has a coupling k² of up to 2.0%, with the plate's normal along a. Along it, the static permittivity with the cell held is 9.7, and the stiffness against stretching is 109 GPa. A shear thickness vibration's k² is up to 8.2%, with the normal along (x, y, z) = (0.00, −0.99, 0.14). Its motion is along (x, y, z) = (1.00, 0.00, 0.00), with an e of 0.44 C/m² in size and a stiffness at zero field of 24.7 GPa. The static permittivity along that normal is 9.8.", "In a film that its substrate holds in the plane, the transverse coefficient e₃₁,f, which is the charge on its faces for a stretch in the plane, is up to 0.69 C/m² in size, with the film's normal along a. With that normal, e₃₁,f is +0.69 C/m² for a stretch along (x, y, z) = (0.00, 0.97, 0.26), against +0.27 for one across that. Of the +0.69, −0.17 comes from the electrons with the atoms held, and +0.86 from the atoms' shifts, to which the vibration at 134 cm⁻¹ (33% O, 32% Ba and 25% Te, by kinetic energy) gives +0.51. The harvesting figure e₃₁,f²/ε is up to 5.4 GPa, with the normal along a, where the film's relative permittivity is 9.9.", "In size, the largest longitudinal d is 8.9 pC/N, along a. The largest voltage coefficient g of a plate with electrodes on its faces, which is d over the free crystal's permittivity, both along its normal, is 94.5 mV m/N, along a. The largest shear coefficient of any cut is 18.0 pC/N in size, with the field along (x, y, z) = (0.00, −0.99, 0.13), and the shear in a plane that contains the field. The crystal isn't polar, so an equal pressure on all sides gives no polarisation.", "For comparison, the crystal was relaxed again and calculated wholly in PBEsol, with a U of 3.32 eV on Co. Its volume there is 1.4% smaller. Its gap on the k-mesh is then 2.83 eV. That gives a largest longitudinal e of 0.43 C/m² and d of 9.7 pC/N. That relaxation, and any run in PBEsol with phonons or Berry phases, count in this record's times, but not in its values."]}, "run_times": {"this_property": ["r²SCAN+U finite-difference Γ-point phonons with their ground state (46 atoms, 16 k-points, spin-polarised): 75 min on 16 vCPUs (Intel Xeon).", "r²SCAN+U single point with Berry-phase polarisation, 79 runs (46 atoms, 3×3×3 k-mesh, spin-polarised): 22 s to 2.7 min each on 16 vCPUs, summing to 88 min.", "HSE06 single point (46 atoms, 9 k-points, spin-polarised): 15 min on 16 vCPUs (AMD EPYC).", "HSE06 DFPT permittivity and Born charges with their ground state (46 atoms, 9 k-points, further k-points of its own for the field's response, spin-polarised): 29 min on 32 vCPUs (Intel Xeon).", "PBEsol+U single point, 3 runs (46 atoms, spin-polarised): from 13 s (16 k-points) to 46 s (72 k-points) on 16 vCPUs (AMD EPYC), summing to 76 s.", "PBEsol+U search for the lowest filling of the orbitals (46 atoms, 9 k-points, spin-polarised, light settings): 67 s on 16 vCPUs (AMD EPYC).", "PBEsol+U relaxation (46 atoms, 16 k-points, spin-polarised, 6 steps): 32 s on 16 vCPUs (AMD EPYC).", "PBEsol+U single point with band energies, 2 runs (46 atoms, 72 k-points, spin-polarised): 70 s (bands at 21 k-points) and 1.7 min (bands at 59 k-points) on 16 vCPUs (AMD EPYC).", "PBEsol+U DFPT Γ-point phonons, permittivity and Born charges with their ground state (46 atoms, 30 k-points, further k-points of its own for the field's response, spin-polarised): 27 min on 16 vCPUs (Intel Xeon).", "PBEsol+U single point with Berry-phase polarisation, 9 runs (46 atoms, 3×3×3 k-mesh, spin-polarised): 12 to 53 s each on 16 vCPUs, summing to 4.4 min.", "Together these used 73 vCPU-hours."]}}